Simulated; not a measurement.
{"formula": "YPtSb", "space_group": "F-43m", "property": "piezoelectric response", "method": {"name": "r²SCAN, from the Berry phases and stresses of strained cells, the Born charges and the vibrations at Γ, at 0 K", "program": "dft", "known_error": "In our tests of r²SCAN on three crystals like wurtzite, d₃₃ was 2 to 20% from the measured one, and a soft crystal's coefficients, or those whose electrons' and atoms' parts largely cancel, can be much further off."}, "notes": ["The coefficients are the independent ones of one domain, in Voigt's notation, with x along a and y in the plane of a and b. e is for a held strain, and d for a free crystal.", "The remaining notes are on the crystal's structure and ground state.", "The ground state's two gaps alone don't show whether spin–orbit coupling has inverted the bands.", "With spin–orbit coupling a gap in r²SCAN is usually too narrow, unless the bands are inverted, so it needn't be nearer the real one than the gap without."], "caution": "Some of these results are doubtful; see the notes after them.", "structure": {"cell": {"a": 6.585}, "sites": [["Y", "4a", 0, 0, 0], ["Pt", "4c", 0.25, 0.25, 0.25], ["Sb", "4b", 0.5, 0.5, 0.5]], "relaxed_in": "r²SCAN", "starting_structure": "a measured one from the Crystallography Open Database"}, "values": {"largest_longitudinal_e_C_per_m2": 0.41, "largest_longitudinal_d_pC_per_N": 3.9, "largest_shear_d_pC_per_N": 6.7, "size_of_hydrostatic_d_pC_per_N": 0.0, "largest_longitudinal_g_mV_m_per_N": 22.4, "largest_thickness_coupling_k2_percent": 0.6, "largest_shear_thickness_coupling_k2_percent": 1.4, "largest_clamped_film_e31f_C_per_m2": 0.41, "largest_harvesting_figure_GPa": 1.0, "e_C_per_m2": {"e14": 0.36}, "d_pC_per_N": {"d14": 6.7}, "elastic_constants_GPa": {"C11": 178, "C12": 72.9, "C44": 53.2}}, "ground_state": {"method": "r²SCAN", "program": "dft", "energy_above_hull_meV_per_atom": 0, "magnetic_order": "none"}, "notes_on_the_results": {"notes": ["The longitudinal e is largest in size along [111], at +0.41 C/m². Of that, +0.02 comes from the electrons with the atoms held, and +0.39 from the atoms' shifts, to which the vibration at 184 cm⁻¹ (76% Y and 18% Sb, by kinetic energy) gives +0.34.", "A plate's most nearly longitudinal thickness vibration has a coupling k² of up to 0.6%, with the plate's normal along [111]. Along it, the static permittivity with the cell held is 19.3, and the stiffness against stretching is 179 GPa. A shear thickness vibration's k² is up to 1.4%, with the normal along [110]. Its motion is along (x, y, z) = (0.00, 0.00, 1.00), with an e of 0.36 C/m² in size and a stiffness at zero field of 53.2 GPa. The static permittivity along that normal is 19.3.", "In a film that its substrate holds in the plane, the transverse coefficient e₃₁,f, which is the charge on its faces for a stretch in the plane, is up to 0.41 C/m² in size, with the film's normal along (x, y, z) = (0.44, 0.44, 0.78). With that normal, e₃₁,f is −0.41 C/m² for a stretch along (x, y, z) = (0.71, −0.71, 0.00), against −0.19 for one across that. Of the −0.41, −0.02 comes from the electrons with the atoms held, and −0.39 from the atoms' shifts, to which the vibration at 184 cm⁻¹ (76% Y and 18% Sb, by kinetic energy) gives −0.34. The harvesting figure e₃₁,f²/ε is up to 1.0 GPa, with the normal along (x, y, z) = (0.45, 0.45, 0.77), where the film's relative permittivity is 19.5.", "In size, the largest longitudinal d is 3.9 pC/N, along [111]. The largest voltage coefficient g of a plate with electrodes on its faces, which is d over the free crystal's permittivity, both along its normal, is 22.4 mV m/N, along [111]. The largest shear coefficient of any cut is 6.7 pC/N in size, with the field along [001], and the shear in the plane normal to the field. The crystal isn't polar, so an equal pressure on all sides gives no polarisation.", "Spin–orbit coupling may invert the bands, and these values, which leave it out, could then be far off.", "The remaining notes are on the crystal's structure and ground state.", "Without spin–orbit coupling, a narrow gap in r²SCAN of a compound of Sb, Te, Hg or Tl can be too wide as well as too narrow."]}, "run_times": {"this_property": ["r²SCAN DFPT Γ-point phonons, permittivity and Born charges with their ground state (3 atoms, 8×8×8 k-mesh, 8×8×8 k-mesh for the density and further k-points of its own for the field's response): 38 s on 4 vCPUs (AMD EPYC).", "r²SCAN single point with Berry-phase polarisation, 3 runs (3 atoms, 10×10×10 k-mesh): 12 to 29 s each on 4 vCPUs (AMD EPYC), summing to 69 s.", "Together these used 7.1 vCPU-minutes."]}}